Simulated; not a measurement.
{"formula": "BiRe3O12", "space_group": "R3c", "property": "relaxed structure and formation energy", "method": {"name": "r²SCAN", "program": "dft", "known_error": "On oxides and halides in our tests, it missed measured formation enthalpies by 0.07 eV per atom and volumes by 1% on average. Its competing phases and elements may have used any of our builds. Put on one zero, their energies agreed within 0.13 meV per atom in nine of ten, but about one magnetic run in fifty ended in another state."}, "notes": ["DFT took every step of the relaxation. No distortion of lower symmetry was looked for, except any that an order of spins or orbitals brings, so the crystal may be unstable against one.", "The values with spin–orbit coupling rest on a further run, with no atom moved. All the others leave it out. In our tests on four compounds of Pb, formation energies lay 0.12 eV per atom below measured enthalpies on average without the coupling, and 0.03 below with it.", "The hull is built from a list of measured and predicted phases of these elements, in the same method. Most of those were relaxed by a learned potential and then loosely by DFT, which in a few left the potential's cell as it was.", "In our tests the cohesive energies of 22 transition metals missed by 0.4 eV per atom on average, and a compound carries its elements' errors in proportion.", "Without spin–orbit coupling, which lowers free atoms of Tl, Pb, Bi and Po, the cohesive energy is too high.", "A label such as O1 counts that element's sites, in the structure's order.", "The formation energy is relative to rhombohedral Bi, hcp Re and O₂ molecules.", "With spin–orbit coupling a gap in r²SCAN is usually too narrow, so it needn't be nearer the real one than the gap without."], "caution": "Some of these results are doubtful; see the notes after them.", "structure": {"cell": {"a": 8.873, "c": 32.017}, "sites": [["Bi", "6a", 0, 0, 0], ["Re", "18b", 0.0469, 0.3704, 0.0766], ["O", "18b", 0.0896, 0.5331, 0.5513], ["O", "18b", 0.0849, 0.234, 0.0434], ["O", "18b", 0.0709, 0.238, 0.7568], ["O", "18b", 0.1725, 0.424, 0.1226]], "relaxed_in": "r²SCAN", "before_relaxation": {"source": "a guess, made by putting other elements into another crystal's structure, and relaxing or resizing it with learned potentials", "space_group": "R3c", "cell": {"a": 9.211, "c": 30.182}, "sites": [["Bi", "6a", 0, 0, 0], ["Re", "18b", 0.0098, 0.3627, 0.077], ["O", "18b", 0.0148, 0.4967, 0.5455], ["O", "18b", 0.0495, 0.2296, 0.0435], ["O", "18b", 0.0834, 0.2338, 0.7671], ["O", "18b", 0.1627, 0.4507, 0.1192]]}}, "values": {"formation_energy_eV_per_atom": -1.639, "energy_above_hull_meV_per_atom": 0, "cohesive_energy_eV_per_atom": 5.33, "band_gap_eV": 4.09, "gap_is_direct": true, "least_direct_gap_eV": 4.09, "density_g_per_cm3": 4.38, "volume_Å3_per_atom": 22.74, "magnetic_order": "none", "formation_energy_with_spin_orbit_eV_per_atom": -1.589, "band_gap_with_spin_orbit_eV": 3.49, "least_direct_gap_with_spin_orbit_eV": 3.49, "dimensions_of_bonding": 3, "is_polar": true, "nearest_neighbours_Å": {"Re–O": 1.69, "Bi–O": 2.29}, "neighbours": {"Bi": "6 O (3 at 2.29 and 3 at 2.36 Å) [BiO₆ octahedron, angles 87 to 93°]", "Re": "4 O (1 at 1.69, 1 at 1.70 and 2 at 1.76 Å) [ReO₄ tetrahedron]", "O1": "1 Re at 1.70 Å", "O2": "1 Re at 1.76 Å and 1 Bi at 2.29 Å (Re–O–Bi 154°)", "O3": "1 Re at 1.69 Å", "O4": "1 Re at 1.76 Å and 1 Bi at 2.36 Å (Re–O–Bi 139°)"}, "shortest_distances_of_other_pairs_Å": {"Bi–Re": 3.87}, "lowest_mixture_of_other_formulas": [{"formula": "Re2O7", "space_group": "P2_12_12_1", "share_of_atoms": 0.562, "formation_energy_eV_per_atom": -1.64, "structure_is_from": "the Materials Project"}, {"formula": "BiReO5", "space_group": "P2_1/c", "share_of_atoms": 0.438, "formation_energy_eV_per_atom": -1.597, "structure_is_from": "Alexandria"}], "energy_above_that_mixture_meV_per_atom": -18}, "notes_on_the_results": {"notes": ["The crystal's relaxation moved far from the starting structure.", "Through its 6 O, Bi shares corners with 6 Re. Through its 4 O, Re shares corners with 2 Bi.", "Started from a learned potential's guess instead, DFT ends with 30 of the 32 atoms over 0.15 Å from the places that are given, by up to 0.84 Å for O, in a cell that is strained by up to 14%. That is 30 meV higher for all 32 atoms together, though on another k-mesh.", "No moments survive from a start with parallel spins.", "The band gap is direct, at a point near k = (0.04, 0.1, 0.11). The valence bands are as high at Γ, to within 0.01 eV. Here k is in the reciprocal axes of the conventional cell.", "Its band edges weren't searched for again with spin–orbit coupling, so its gap with that may be too wide.", "Without spin–orbit coupling, a wide gap in r²SCAN of an oxide of Bi is typically within about 10% of the measured edge of absorption."]}, "run_times": {"relaxation_and_ground_state": ["The learned potential PET-MAD, first guess at the structure, which DFT may not use (32 atoms): 21 s on 4 vCPUs (AMD EPYC).", "r²SCAN single point, 3 runs (32 atoms, 16 k-points): from 25 s to 44 s (spin-polarised) on 4 vCPUs (Intel Xeon), summing to 1.9 min.", "r²SCAN single point, 2 runs (32 atoms): 12 s (108 k-points) and 13 s (4×4×4 k-mesh) on 16 vCPUs.", "r²SCAN relaxation, 3 runs (32 atoms, 16 k-points): from 18 s (5 steps) to 30 s (11 steps) on 16 vCPUs (Intel Xeon), summing to 69 s.", "r²SCAN single point with band energies, 3 runs (32 atoms, 16 k-points): from 12 s (bands at 12 k-points) to 50 s (bands at 27 k-points) on 16 vCPUs (Intel Xeon), summing to 81 s.", "r²SCAN+SOC single point with band energies (32 atoms, 16 k-points, bands at 12 k-points): 55 s on 16 vCPUs (Intel Xeon).", "Together these used 70 vCPU-minutes."]}}